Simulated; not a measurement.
{"formula": "Nb2NiPt9", "space_group": "P4/mmm", "property": "orbital make-up of the electronic states", "method": {"name": "r²SCAN, with Löwdin's projections of the states", "program": "our DFT code", "known_error": "In our tests on 61 crystals, our DFT code and VASP agreed within 0.05 eV on a centre and 1 point on a share nine times in ten, but another choice of orbitals often changes a share by 10 to 60% of itself, and typically moves a centre by 0.1 eV, or by 0.3 for an early metal's d and 0.7 for a metal's p."}, "notes": ["Our DFT code projects the states on free atoms' orbitals, made orthogonal by Löwdin's method, and our own script averages over energy, so counts and shares are approximate.", "A shell's centre is the mean energy of the middle 80% of its filled states, over all its element's atoms, and its marks are the means around their 10% and 90% points. Its count includes its share of the bonds, so a formally empty shell has one too.", "Energies are from the Fermi level, and states are counted down to −12 eV, or −17 for Nb 4d. A shell may have gaps between its marks, so its centre is a mean and needn't be a level. Weight in a distant band can pull a mark far out, and the centre too.", "Densities of states are of both spins, and are converged to about 5%, except beside narrow peaks and in dips. Those at the Fermi level are averaged over about 0.1 eV, so beside a steep edge they take in its tail.", "The rest of the states lies in shells that aren't named, such as most elements' outer s, or in no orbital, as between the atoms. Most metals' empty p shells aren't projected on, so their neighbours' counts and shares take in part of that weight.", "These states are calculated without spin–orbit coupling, which would split Pt 5d.", "The remaining notes are on the crystal's structure and ground state.", "r²SCAN can give a metal moments that are too large, or that the real one lacks, and can choose the wrong order."], "structure": {"cell": {"a": 3.948, "c": 11.748}, "sites": [["Nb", "2g", 0, 0, 0.3228], ["Ni", "1a", 0, 0, 0], ["Pt", "1c", 0.5, 0.5, 0], ["Pt", "2e", 0, 0.5, 0.5], ["Pt", "2h", 0.5, 0.5, 0.3342], ["Pt", "4i", 0, 0.5, 0.1663]], "relaxed_in": "r²SCAN", "starting_structure": "a calculated one from the Alexandria database"}, "values": {"filled_shells": {"Nb 4d": {"electrons_per_atom": 4.1, "centre_eV": -4.08, "lower_mark_eV": -6.9, "upper_mark_eV": -1.1}, "Ni 3d": {"electrons_per_atom": 8.7, "centre_eV": -2.05, "lower_mark_eV": -4.2, "upper_mark_eV": -0.6}, "Pt 5d": {"electrons_per_atom": 8.9, "centre_eV": -3.93, "lower_mark_eV": -6.4, "upper_mark_eV": -1.3}}, "states_at_the_fermi_level_per_eV_per_atom": 0.49, "mean_states_per_eV_per_atom_in_ranges_from_the_fermi_level": {"−1.5 to 0 eV": 0.84, "−0.3 to 0 eV": 0.58, "0 to 0.3 eV": 0.31, "0 to 1.5 eV": 0.87}, "shares_at_the_fermi_level_percent": {"Pt 5d": 57, "Ni 3d": 26, "Nb 4d": 9, "the rest": 8}, "states_at_the_fermi_level_per_eV_per_atom_of_its_element": {"Nb 4d": 0.27, "Ni 3d": 1.53, "Pt 5d": 0.37}}, "ground_state": {"method": "r²SCAN", "program": "our DFT code", "energy_above_hull_meV_per_atom": 12, "magnetic_order": "antiferromagnetic"}, "notes_on_the_results": {"notes": ["Within 1.5 eV of the Fermi level the density of states, per eV and atom and averaged over about 0.1 eV, is highest (1.45) at +0.75 eV. It stays above half of that from +0.43 to +1.43 eV. Within 1.5 eV of the Fermi level it is lowest (0.22) at +0.25 eV."]}, "run_times": {"this_property": ["Our DFT code, r²SCAN single point with density of states (24 atoms, 135 k-points, 918-point k-mesh for the density of states, spin-polarised): 1.9 min on 16 vCPUs (AMD EPYC)."]}}